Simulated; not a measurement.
{"formula": "Cs2LaPuO6", "space_group": "Fm-3m", "property": "magnetic ground state among collinear orders", "method": {"name": "r²SCAN", "program": "dft", "known_error": "On compounds of Ce, Yb and the actinides in our tests, it told rightly whether a magnet has a net moment or is an antiferromagnet in 29 of 41, and gave moments to 30 of 43 that have no magnetic order."}, "notes": ["The moments are spins alone, and a site's is that within a sphere whose radius is about 0.4 of its atom's shortest bond.", "The values with spin–orbit coupling rest on a further run, with no atom moved and the spins started along c. All the others leave it out. A small change in an actinide's spin doesn't show that the coupling matters little.", "A partly filled 5f shell has several states in r²SCAN, and a calculation can end in one that is up to 0.1 eV per atom above the lowest, with another gap and another ranking of the magnetic orders.", "The moments on plutonium are the spins alone, without the orbital moment, which opposes the spin and is usually as large or larger. The real moments on plutonium, and their order, may be quite different, or they may vanish.", "r²SCAN puts the filled 5f levels of plutonium too high and the empty ones too low, so the real gap may be much wider than r²SCAN's, as it was by 1.5 to 2 eV in our tests of three dioxides.", "With spin–orbit coupling a gap in r²SCAN is usually too narrow, so it needn't be nearer the real one than the gap without."], "caution": "Some of these results are doubtful; see the notes after them.", "values": {"magnetic_order": "antiferromagnetic", "kind_of_order_is_decided_in_this_method": true, "net_moment_μB_per_formula_unit": 0.0, "site_moments_μB": {"Pu": [1.21, -1.21], "O": [0.07, -0.07]}, "with_spin_orbit": {"sizes_of_spin_moments_μB": {"Pu": 1.11}}, "without_it_on_the_same_k_points": {"sizes_of_spin_moments_μB": {"Pu": 1.21}}, "list_of_orders": [{"order": "the ground state's order (spins opposed in half of the Pu–Pu pairs at 6.32 Å)", "energy_meV_per_magnetic_atom": -2.7}, {"order": "parallel spins", "energy_meV_per_magnetic_atom": 0}, {"order": "spins opposed in 2/3 of the Pu–Pu pairs at 6.32 Å", "energy_meV_per_magnetic_atom": 0.0}, {"order": "no moments", "energy_meV_per_magnetic_atom": 709}]}, "structure": {"cell": {"a": 8.936}, "sites": [["Cs", "8c", 0.25, 0.25, 0.25], ["La", "4a", 0, 0, 0], ["Pu", "4b", 0.5, 0.5, 0.5], ["O", "24e", 0.2739, 0, 0]], "relaxed_in": "r²SCAN", "starting_structure": "a calculated one from the Alexandria database"}, "ground_state": {"method": "r²SCAN", "program": "dft", "energy_above_hull_meV_per_atom": 0}, "notes_on_the_results": {"notes": ["By their coarse meshes of k-points, the list's energies can be several meV off.", "Spins are opposed in half of the Pu–Pu pairs at 6.32 Å and in all at 8.94 Å. The spins form alternating (111) layers, 5.2 Å apart. With its spins parallel, the net moment is 1.00 μB per formula unit, which counts the spin outside the spheres too.", "This is the lowest state found from four collinear starts. The list's distances and energies, per Pu, are from rougher runs with fewer k-points, on the structure relaxed from parallel spins. With the full k-points, and relaxed only where that promised a gain, this state lies 2.7 meV per Pu below parallel spins. Relaxing this order promised next to no gain, so its structure is the one to which the parallel start relaxed. In the list, the state at +709 is a metal."]}}